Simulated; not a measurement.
{"formula": "CdZn7Se8", "space_group": "F-43m", "property": "refractive index and optical absorption", "method": {"name": "r²SCAN by independent particles, moved to HSE06's gap, without excitons, local fields, phonons or spin–orbit coupling", "program": "dft", "known_error": "In our tests on 54 crystals with direct gaps over 1.2 eV, it missed the refractive index measured below the gap by 3% on average, while Abbe numbers were about a quarter too high, and absorption near the edge was often only half the measured."}, "notes": ["The onsets share the error of HSE06's gap. In our tests on 150 semiconductors to which it gave 1 to 4 eV, HSE06 missed the measured gap by 0.3 eV on average, and was up to about 1 eV too narrow in ionic ones.", "The remaining notes are on the crystal's structure and ground state.", "The gap in r²SCAN is typically 20 to 30% too narrow, by our tests."], "caution": "Some of these results are doubtful; see the notes after them.", "structure": {"cell": {"a": 11.452}, "sites": [["Cd", "4a", 0, 0, 0], ["Zn", "4b", 0.5, 0.5, 0.5], ["Zn", "24g", 0.0007, 0.25, 0.25], ["Se", "16e", 0.3749, 0.3749, 0.3749], ["Se", "16e", 0.8692, 0.8692, 0.8692]], "relaxed_in": "r²SCAN", "starting_structure": "an ordered model of a disordered alloy, made by putting other elements into a structure from the Materials Project or the Crystallography Open Database and relaxing it with the learned potential PET-OMat"}, "values": {"refractive_index_at_long_wavelengths": 2.47, "electronic_permittivity": 6.09, "refractive_index_at_589_nm": 2.68, "abbe_number": null, "onset_of_direct_absorption_at_1_per_μm_eV": 2.24, "onset_above_band_gap_eV": 0.02, "onset_of_direct_absorption_at_10_per_μm_eV": 3.55, "direct_absorption_at_589_nm_per_μm": 0, "efficiency_of_an_ideal_solar_cell_0.5_μm_thick_by_direct_absorption_percent": 17.1}, "ground_state": {"method": "r²SCAN", "program": "dft", "energy_above_hull_meV_per_atom": 12, "magnetic_order": "none"}, "notes_on_the_results": {"notes": ["Every transition is moved up by 0.54 eV, which makes the least direct gap 2.22 eV, as in HSE06. That is also its band gap.", "The transition across r²SCAN's least direct gap, at Γ, is allowed: its Kane energy 2|p|²/m is 11.58 eV, as a mean over polarisations. That is summed over the 3 transitions within about 0.03 eV of the lowest.", "Up to 9 eV, the mean ε₂, smoothed, has peaks of 17 at 6.3 eV and 8.8 at 8.0 eV.", "The index rises by 0.1460 from 656 to 486 nm, for an Abbe number of 11.5, which doesn't count, since the crystal absorbs at or near those wavelengths.", "Sunlight (AM1.5G) offers 10.3 mA/cm² above the band gap of 2.22 eV, of which a film 500 nm thick on a mirror, with no reflection at its front, absorbs 9.7. With only the radiative loss of a perfect absorber with that gap, a film's efficiency would be 17.1%.", "Spin–orbit coupling, which is left out, narrows the band gap by 0.14 eV, and may move the onsets by as much. The absorption at 589 nm could then be much stronger."]}, "run_times": {"this_property": ["HSE06 single point with band energies (16 atoms, 3×3×3 k-mesh, bands at 1 k-point): 37 s on 16 vCPUs (AMD EPYC).", "r²SCAN single point with independent-particle optics, 2 runs (16 atoms, 4×4×4 k-mesh): 22 s (1 k-point for the optics, 28 empty bands) and 4.1 min (70 empty bands) on 4 vCPUs (AMD EPYC).", "Together these used 28 vCPU-minutes."]}}